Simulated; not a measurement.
{"formula": "ZnMnFe4O8", "space_group": "F-43m", "property": "magnetic ground state among collinear orders", "method": {"name": "r²SCAN+U (U = 1.7 eV on Mn and 2.5 eV on Fe)", "program": "dft", "known_error": "On oxides and halides with a U in our tests, it told rightly whether a magnet has a net moment or is an antiferromagnet in 158 of 184, missed measured ordered moments by 0.3 μB on average, and gave an order to 10 of 11 that really have none. Its competing phases and elements may have used one too. Put on one zero, their energies agreed within 0.13 meV per atom in nine of ten, but about one magnetic run in fifty ended in another state."}, "notes": ["The moments are spins alone, and a site's is that within a sphere whose radius is about 0.4 of its atom's shortest bond.", "A label such as O1 counts that element's sites, in the structure's order.", "In our tests on oxides, the gap in r²SCAN with a U missed measured ones by 0.5 eV on average, and was about as often too wide as too narrow."], "caution": "Some of these results are doubtful; see the notes after them.", "values": {"magnetic_order": "ferrimagnetic", "kind_of_order_is_decided_in_this_method": true, "net_moment_μB_per_formula_unit": 15.0, "magnetisation_T": 1.14, "site_moments_μB": {"Mn": -3.92, "Fe": 4.0, "O1": 0.27, "O2": 0.29}, "list_of_orders": [{"order": "the ground state's order (spins opposed in none of the Fe–Fe pairs at 3.02 Å and all of the Fe–Mn pairs at 3.54 Å)", "energy_meV_per_magnetic_atom": -103}, {"order": "spins opposed in 1/3 of the Fe–Fe pairs at 3.02 Å and 2/3 of the Fe–Mn pairs at 3.54 Å", "energy_meV_per_magnetic_atom": -78}, {"order": "spins opposed in half of the Fe–Fe pairs at 3.02 Å and 3/4 of the Fe–Mn pairs at 3.54 Å", "energy_meV_per_magnetic_atom": -76}, {"order": "parallel spins", "energy_meV_per_magnetic_atom": 0}]}, "measured": ["Measured on Mn0.5Zn0.5Fe2O4 (alloy, Fd-3m): saturation magnetisation 0.25 T (ceramic).", "Measured on Mn0.5Zn0.5Fe2O4 (alloy, spinel, Fd-3m): saturation moment per atom 1 μB."], "structure": {"cell": {"a": 8.492}, "sites": [["Zn", "4a", 0, 0, 0], ["Mn", "4c", 0.25, 0.25, 0.25], ["Fe", "16e", 0.6247, 0.6247, 0.6247], ["O", "16e", 0.3862, 0.3862, 0.3862], ["O", "16e", 0.8652, 0.8652, 0.8652]], "relaxed_in": "r²SCAN+U (U = 1.7 eV on Mn and 2.5 eV on Fe)", "starting_structure": "a calculated one from the Materials Project"}, "ground_state": {"method": "r²SCAN+U", "program": "dft", "energy_above_hull_meV_per_atom": 0}, "notes_on_the_results": {"notes": ["By their coarse meshes of k-points, the list's energies can be several meV off.", "Spins are parallel out to 3.00 Å, and opposed in all of the Fe–Mn pairs at 3.52 Å.", "This is the lowest state found from ten collinear starts. The list's distances and energies, per Mn or Fe atom, are from rougher runs with fewer k-points, on the structure relaxed from parallel spins. With the two compared states relaxed and with the full k-points, this state lies 113 meV per Mn or Fe atom below parallel spins. The list leaves out further states, from −57 up."]}}